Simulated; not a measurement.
{"formula": "AuAlS2", "space_group": "R-3m", "property": "band gap", "method": {"name": "HSE06, without phonons or spin–orbit coupling, but for the values that name the coupling", "program": "dft", "known_error": "In our tests on 150 semiconductors to which it gave 1 to 4 eV, HSE06 missed the measured gap by 0.3 eV on average, and was up to about 1 eV too narrow in ionic ones."}, "notes": ["HSE06's band edges were sought on its k-mesh, at points where the ground state's bands lie at or near their edges, and where its own levels pointed to a narrower gap. So a place that symmetry doesn't fix is usually taken from those bands, and is only rough.", "The change that spin–orbit coupling makes to the gap is from HSE06 made self-consistent with it.", "In our tests on 16 gaps under 4 eV, HSE06 with the coupling was 0.2 eV narrower than measured on average, and it can be 1 eV narrower in an ionic crystal.", "Coordinates of k are in the reciprocal axes of the conventional cell."], "structure": {"cell": {"a": 3.541, "c": 21.426}, "sites": [["Au", "3a", 0, 0, 0], ["Al", "3b", 0, 0, 0.5], ["S", "6c", 0, 0, 0.1074]], "relaxed_in": "r²SCAN", "starting_structure": "a calculated one from the Open Quantum Materials Database"}, "values": {"band_gap_eV": 2.48, "gap_type": "indirect", "valence_top_at": "near k = (0, 0.15, 1.03)", "conduction_bottom_at": "zone-boundary point k = (0.5, 0, 0.5)", "least_direct_gap_eV": 3.04, "least_direct_gap_at": "zone-boundary point k = (0.5, 0, 0.5)", "band_gap_with_spin_orbit_eV": 2.41, "least_direct_gap_with_spin_orbit_eV": 2.83}, "ground_state": {"method": "r²SCAN", "program": "dft", "energy_above_hull_meV_per_atom": 0, "band_gap_eV": 2.0, "band_gap_with_spin_orbit_eV": 1.93, "magnetic_order": "none"}, "run_times": {"this_property": ["HSE06 single point with band energies, 2 runs (4 atoms): 7 s (50 k-points, bands at 2 k-points) and 13 s (196 k-points, bands at 5 k-points) on 16 vCPUs (AMD EPYC).", "HSE06+SOC single point with band energies (4 atoms, 50 k-points, bands at 2 k-points): 25 s on 16 vCPUs (AMD EPYC).", "Together these used 12 vCPU-minutes."]}}